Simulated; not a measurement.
{"title": "Diffusion of Nb through Re, by vacancies", "series": ["Guests in Re, on the host's site", "Nb in elemental metals, on the host's site"], "method": "Plane-wave PAW DFT in our DFT code, in a neutral periodic cell of the ideal crystal, of fixed size, at 0 K, with no zero-point energy or spin–orbit coupling. The learned potential PET-OMat-S 1.0 proposed starting structures, and gives none of the values. r²SCAN relaxed them with quicker settings: a 2×2×2 k-mesh, a smearing of 0.2 eV, coarser grids, larger cores for a host's late metals, and plane waves that fade out around 390 eV. r²SCAN's energies are single points at those structures, on a 6×6×5 mesh (interpolated from a coarser one) with that cutoff at 450 eV and a search for lower electronic and magnetic states, and are extrapolated from a smearing of 0.1 eV to none. PBEsol, RPBE and optB86b-vdW gave single points on the coarse mesh, with spin only where r²SCAN has moments and with those structures stretched to each one's own lattice, and take r²SCAN's correction for the mesh.", "search": "The potential found 7 forms and tried 37 paths between them. r²SCAN then made 8 relaxations, screened the saddles that could matter by single points, and made 8 climbing-image elastic bands, from bent starts. No saddle's vibrations were calculated. The search allows one vacancy, within 5.0 Å of the guest, and at most one host atom on a wrong site, so it leaves out clusters of vacancies. This is diffusion through the perfect lattice, while in a real film grain boundaries are often much faster.", "definitions": "The migration barrier is the highest saddle of the lowest path found on which the guest can travel without end, over the defect's lowest form. The pair has to travel as a whole, so the vacancy must also get round the guest, or leave it and come back. A binding energy is positive where the two attract. The activation energies are the highest saddle over the lone guest on its site, with and without the cost of making the vacancy, and hold at low temperature while few guests are paired. But where a vacancy costs less than the binding energy, most guests on these sites are paired in equilibrium, so the one with equilibrium vacancies counts from the pair, and equals the migration barrier. Clusters aren't allowed for. A guest that prefers another sort of site has to pay that difference too. A removed host atom joins the host. A relaxation volume is by how much the defect would swell the crystal at a fixed shape (which the bulk modulus also assumes), and directions are on the conventional cell's three axes.", "known_errors": "Against measurements, the main method's activation energies were 7% off on average (0.23 eV, and at worst 32% too low, for Pt in Pt) for self-diffusion in 9 metals, and 6% off on average (0.22 eV, and at worst 17% too high, for Al in Zr) for 14 solutes in Ni, W, Ti and Zr. Differences between guests in one host were off by 0.28 eV, which is 74% of their mean size, and 10 of the 11 over 0.3 eV had the right sign. That misses our mark for the differences. The barrier wasn't checked apart from the other terms. In tests, a final mesh 1.6 times as dense moved 9 barriers by 0.01 eV on average (0.4% of their size, and 0.03 eV at most), and 21 vacancies' formation energies by 0.03 eV on average (1.4% of their size, and 0.13 eV at most). Cells of twice the size moved 14 barriers by 0.09 eV on average (3.0% of their size, and 0.39 eV at most), and 12 vacancies' formation energies by 0.07 eV on average (2.3% of their size, and 0.29 eV at most). VASP in our DFT code's place moved 7 barriers by 0.01 eV on average (0.3% of their size, and 0.02 eV at most), and 4 vacancies' formation energies by 0.01 eV on average (0.3% of their size, and 0.02 eV at most). The search can miss a lower path or form. Of 53 routes that a test searched again, twice as hard and with other potentials, 4 ended with a saddle or a resting form over 0.1 eV lower, and 2 with one that much higher, by up to 23% of the barrier. Binding energies are less sure in proportion. The denser mesh moved 7 of them by 0.03 eV on average (9% of their size, and 0.06 eV at most), and the larger cells moved 10 by 0.04 eV (10%, and 0.14 eV at most).", "host": {"name": "Re", "structure": "hexagonal close-packed", "space_group": "P6_3/mmc (194)", "r²SCAN lattice constants, Å": [2.759, 2.759, 4.46], "r²SCAN bulk modulus, GPa": 387, "supercell": "96 sites, at least 11.04 Å from their images"}, "values": {"migration barrier, eV": {"r²SCAN": 1.67, "PBEsol": 1.76, "RPBE": 1.6, "optB86b-vdW": 1.7}, "vacancy's formation energy, eV": {"r²SCAN": 3.25, "PBEsol": 3.49, "RPBE": 3.13, "optB86b-vdW": 3.33}, "activation energy with equilibrium vacancies, eV": {"r²SCAN": 4.56, "PBEsol": 4.91, "RPBE": 4.41, "optB86b-vdW": 4.73}, "binding energy of the lowest pair, eV": {"r²SCAN": 0.37, "PBEsol": 0.34, "RPBE": 0.32, "optB86b-vdW": 0.31}, "activation energy at a fixed concentration of vacancies, eV": {"r²SCAN": 1.31, "PBEsol": 1.42, "RPBE": 1.28, "optB86b-vdW": 1.39}, "r²SCAN binding energy of a pair 4.77 Å apart, partly with the quicker settings, eV": 0.08, "the path's highest hop that moves the guest": {"in which": "the guest moves 2.21 Å", "its top over the lowest pair, eV": {"r²SCAN": 0.21, "PBEsol": 0.35, "RPBE": 0.27, "optB86b-vdW": 0.36}}, "directions": "That barrier is for travel within the (0 0 1) plane or any equivalent. A vacancy that goes further than 5.0 Å from the guest wasn't tried, and might open more directions at that barrier.", "migration barrier in all three dimensions (an upper bound), eV": {"r²SCAN": 1.83, "PBEsol": 1.93, "RPBE": 1.77, "optB86b-vdW": 1.87}, "agreement": "r²SCAN, PBEsol, RPBE and optB86b-vdW put the migration barrier from 1.60 to 1.76 eV, a spread of 10% of r²SCAN's value."}, "rates": {"about": "Each is log₁₀ of a rate in s⁻¹, as ν exp(−E/kT) with that functional's energy. ν is 2.5 THz, the frequency in a sine-shaped well of the limiting hop's r²SCAN height, length and mass. That leaves out the entropy and the number of equivalent hops, which can add two or more decades, and an error of 0.1 eV is 0.75 decades at 400 °C.", "one pair's passages over the highest saddle": {"100 °C": {"r²SCAN": -10.2, "PBEsol": -11.3, "RPBE": -9.2, "optB86b-vdW": -10.6}, "400 °C": {"r²SCAN": -0.1, "PBEsol": -0.8, "RPBE": 0.4, "optB86b-vdW": -0.3}, "800 °C": {"r²SCAN": 4.6, "PBEsol": 4.1, "RPBE": 4.9, "optB86b-vdW": 4.4}}, "one guest atom's, with equilibrium vacancies": {"100 °C": {"r²SCAN": -49.2, "PBEsol": -53.9, "RPBE": -47.1, "optB86b-vdW": -51.4}, "400 °C": {"r²SCAN": -21.7, "PBEsol": -24.4, "RPBE": -20.6, "optB86b-vdW": -23.0}, "800 °C": {"r²SCAN": -9.0, "PBEsol": -10.6, "RPBE": -8.3, "optB86b-vdW": -9.8}}}, "the lowest form, in r²SCAN": {"form": "The guest is on a site of Re, 0.27 Å from its centre. Empty site: Re (2.5 Å from the guest).", "guest's nearest atoms' distances, Å": {"Re": [2.71, 2.71, 2.72, 2.72, 2.8, 2.8, 2.9, 2.9, 2.91, 2.95, 2.95]}, "guest's Bader charge, e": 1.12, "guest's Bader volume, Å³": 13.3, "guest's moment, μB": 0.0, "relaxation volume, Å³": -1.5, "atoms around the guest (x y z from it, Å)": "Re 2.70 0.06 -0.21; Re 1.29 -2.37 -0.21; Re -0.19 1.70 2.12; Re -1.57 -0.69 2.12; Re 1.24 2.50 -0.21; Re -1.54 -2.32 -0.21; Re -1.51 2.47 -0.21; Re -2.89 0.07 -0.21; Re 1.24 -0.72 -2.54; Re -1.51 -0.71 -2.44; Re -0.14 1.66 -2.44"}, "the highest saddle, in r²SCAN": {"on a hop in which": "an atom of Re moves 2.61 Å", "that atom's nearest atoms' distances, Å": {"Re": [2.53, 2.53, 2.53, 2.54, 2.99, 2.99, 3.05, 3.05], "Nb": [3.28]}, "guest's nearest atoms' distances, Å": {"Re": [2.7, 2.7, 2.77, 2.78, 2.79, 2.81, 2.87, 2.88, 2.89, 2.89, 2.89, 3.28]}, "guest's Bader charge, e": 1.14, "guest's Bader volume, Å³": 12.8, "guest's moment, μB": 0.0, "relaxation volume, Å³": 0.2, "atoms around the guest (x y z from it, Å)": "Re -1.33 -2.35 -0.10; Re -2.70 0.04 -0.10; Re 1.63 -0.72 2.12; Re 0.18 1.79 2.12; Re 1.51 -2.35 -0.09; Re -1.28 2.49 -0.09; Re -1.30 -0.73 -2.45; Re 1.49 -0.73 -2.36; Re 2.89 0.08 -0.13; Re 0.10 1.67 -2.36; Re 1.50 2.47 -0.13; Re -0.63 -0.35 3.20"}, "path": {"about": "Energies here are r²SCAN's with the quicker settings, over form A, which is the lowest with the final ones. These hops can be repeated without end, and each round advances the guest by 1.38 Å along [1 0 0] on average.", "forms": {"A": {"energy, eV": 0.0, "form": "The guest is on a site of Re, 0.27 Å from its centre. Empty site: Re (2.5 Å from the guest)."}, "B": {"energy, eV": 0.19, "form": "The guest is on a site of Re, 0.12 Å from its centre. Empty site: Re (4.6 Å from the guest)."}}, "hops": [{"from": "A", "to": "B", "in which": "an atom of Re moves 2.61 Å", "top, eV": 1.71}, {"from": "B", "to": "A", "in which": "an atom of Re moves 2.61 Å", "top, eV": 1.71}, {"from": "A", "to": "A", "in which": "the guest moves 2.21 Å", "top, eV": 0.31}]}, "run_times": ["r²SCAN relaxation of the perfect supercell, in our DFT code (96 atoms): 49 s on 16 vCPUs (AMD EPYC).", "r²SCAN single points at the full cutoff, on the fine mesh with a search for lower electronic states, and on the coarse mesh, in our DFT code, 2 runs (95 to 96 atoms): 520 to 532 s each on 16 vCPUs (AMD EPYC).", "single points in PBEsol, RPBE, optB86b-vdW, in our DFT code, 2 runs (95 to 96 atoms): 114 to 126 s each on 8 vCPUs (AMD EPYC).", "relaxations of a reference crystal or molecule in each functional, in our DFT code, 4 runs (1 to 2 atoms): 4 to 14 s each on 8 vCPUs (AMD EPYC).", "a search for forms and paths with the learned potential PET-OMat-S 1.0, which only proposes structures (95 atoms): 316 s on 8 vCPUs (AMD EPYC).", "a stretch of the search for the lowest path, which is many r²SCAN relaxations and elastic bands, in our DFT code (95 atoms): 124 s on one H100.", "r²SCAN single points at the full cutoff, on the fine mesh with a search for lower electronic states, and on the coarse mesh, in our DFT code, 6 runs (95 to 96 atoms): 33 to 40 s each on one H100.", "single points in PBEsol, RPBE, optB86b-vdW, in our DFT code, 2 runs (95 to 96 atoms): 11 to 34 s each on one H100.", "a search for single sites' forms with the learned potential PET-OMat-S 1.0, which only proposes structures, 2 runs (95 to 96 atoms): 40 to 129 s each on 4 vCPUs (AMD EPYC, Intel Xeon).", "r²SCAN relaxations of one site, in our DFT code, 2 runs (95 to 96 atoms): 41 to 141 s each on 8 vCPUs (AMD EPYC, AMD EPYC 9755)."]}